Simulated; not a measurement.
{"formula": "CuZnI3", "space_group": "P-1", "property": "orbital make-up of the electronic states", "method": {"name": "r²SCAN+rVV10, with Löwdin's projections of the states", "program": "our DFT code", "known_error": "In our tests on 61 crystals, our DFT code and VASP agreed within 0.05 eV on a centre and 1 point on a share nine times in ten, but another choice of orbitals often changes a share by 10 to 60% of itself, and typically moves a centre by 0.1 eV, or by 0.3 for an early metal's d and 0.7 for a metal's p."}, "notes": ["Our DFT code projects the states on free atoms' orbitals, made orthogonal by Löwdin's method, and our own script averages over energy, so counts and shares are approximate.", "A shell's centre is the mean energy of the middle 80% of its filled states, over all its element's atoms, and its marks are the means around their 10% and 90% points. Its count includes its share of the bonds, so a formally empty shell has one too.", "In our tests against measurement (in arXiv:1505.05245 and arXiv:2007.11150), r²SCAN put the d states of Zn and Cd 1.6 to 3.2 eV too high.", "Energies are from the valence-band top, and states are counted down to −12 eV, or −17 for Zn 3d and I 5p. A shell may have gaps between its marks, so its centre is a mean and needn't be a level. Weight in a distant band can pull a mark far out, and the centre too.", "The shares of the highest filled and the lowest empty state are means over any states that are degenerate with them. Those within 0.3 eV can differ, since a flatter band nearby can outweigh that state.", "These states are calculated without spin–orbit coupling, which would split I 5p.", "The remaining notes are on the crystal's structure and ground state.", "r²SCAN binds monovalent Cu in halides too weakly against divalent Cu and the metal, by 0.3 to 0.5 eV for each Cu atom in our tests against measurement. So it makes the real CuCl, CuBr and CuI unstable, and halides with less Cu too stable.", "r²SCAN+rVV10 puts Cu's and Ag's filled d levels too high, so such a compound's gap is typically 1 to 2 eV too narrow, and can close.", "With spin–orbit coupling a gap in r²SCAN+rVV10 is usually too narrow, so it needn't be nearer the real one than the gap without."], "caution": "Some of these results are doubtful; see the notes after them.", "structure": {"cell": {"a": 4.075, "b": 8.609, "c": 11.137, "alpha": 61.56, "beta": 84.16, "gamma": 73.43}, "sites": [["Cu", "2i", 0.0952, 0.4308, 0.1237], ["Zn", "2i", 0.4192, 0.3481, 0.7545], ["I", "2i", -0.0103, 0.7624, 0.3396], ["I", "2i", 0.2225, 0.217, 1.011], ["I", "2i", 0.3991, 0.6839, 0.7008]], "relaxed_in": "r²SCAN+rVV10", "starting_structure": "a calculated one from the Alexandria database"}, "values": {"filled_shells": {"Cu 3d": {"electrons_per_atom": 9.9, "centre_eV": -1.36, "lower_mark_eV": -3.0, "upper_mark_eV": -0.4}, "Zn 3d": {"electrons_per_atom": 10.0, "centre_eV": -7.25, "lower_mark_eV": -7.4, "upper_mark_eV": -7.1}, "I 5p": {"electrons_per_atom": 5.5, "centre_eV": -2.82, "lower_mark_eV": -4.9, "upper_mark_eV": -0.9}}, "shares_within_0.3_eV_of_the_valence_band_top_percent": {"Cu 3d": 54, "I 5p": 44, "the rest": 2}, "shares_within_0.3_eV_of_the_conduction_band_bottom_percent": {"I 5p": 31, "Cu 3d": 1, "the rest": 68}, "shares_of_the_highest_filled_state_percent": {"I 5p": 56, "Cu 3d": 43, "the rest": 1}, "shares_of_the_lowest_empty_state_percent": {"I 5p": 26, "the rest": 74}}, "ground_state": {"method": "r²SCAN+rVV10", "program": "our DFT code", "energy_above_hull_meV_per_atom": 57, "magnetic_order": "none"}, "notes_on_the_results": {"notes": ["The rest of the states lies in shells that aren't named, such as most elements' outer s, or in no orbital, as between the atoms. At the conduction-band bottom it is so large that the named shells are a poor description. Most metals' empty p shells aren't projected on, so their neighbours' counts and shares take in part of that weight.", "The remaining notes are on the crystal's structure and ground state.", "The crystal's relaxation moved far from the starting structure."]}, "run_times": {"this_property": ["Our DFT code, r²SCAN+rVV10 single point with density of states (10 atoms, 84 k-points, 588-point k-mesh for the density of states): 98 s on 16 vCPUs (Intel Xeon)."]}}